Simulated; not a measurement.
{"formula": "V0.75Ti0.25O2", "space_group": "Pmma", "property": "random alloy", "of": {"alloy": "V1-xTixO2", "x": 0.25}, "method": {"name": "r²SCAN+U (U = 1.4 eV on Ti and 1 eV on V) on a special quasirandom cell of 48 atoms, at 0 K and without the entropy of mixing; the gap is HSE06's without spin–orbit coupling, from that cell's highest filled level to its lowest empty one", "program": "The DFT code, and icet 4.0 for the arrangement", "known_error": "In our tests on seven magnetic oxides of Ti or V, HSE06's gap was 0.9 to 2.2 eV wider than the measured one."}, "notes": ["The gap is that of one small arrangement, whose outermost levels may lie on a few atoms, so it can differ in a larger cell.", "HSE06 can hold up the moments of an open d shell, and open a false gap in a compound that is really a metal, or make a real gap far too wide.", "r²SCAN+U can choose the wrong magnetic order for an end member, or give one to a crystal that really has none.", "The cell holds only 4 Ti atoms, so it is a rough stand-in for a random alloy.", "The distances are means over each shared site's 6 nearest atoms in the structure that is given, and leave out any bond that the cell has formed since.", "Ti is spread evenly over 2 kinds of site, though real atoms may prefer one.", "The formation energy is relative to Ti's fitted energy, V's fitted energy and O₂'s fitted energy.", "The TiO₂ on the hull lies 8 meV per atom below its usual form, which is in space group P4_2/mnm (COD 9001681)."], "caution": "Some of these results are doubtful; see the notes after them.", "structure": {"cell": {"a": 6.359, "b": 2.976, "c": 6.35}, "sites": [[{"V": 0.75, "Ti": 0.25}, "2e", 0.25, 0, 0.2367], [{"V": 0.75, "Ti": 0.25}, "2f", 0.25, 0.5, 0.7384], ["O", "2e", 0.25, 0, 0.5467], ["O", "2e", 0.25, 0, 0.9477], ["O", "4j", 0.0494, 0.5, 0.2487]], "relaxed_in": "r²SCAN+U", "starting_structure": "one between the relaxed VO2 and TiO2, both begun in the structure of VO2, which is a calculated one from the Materials Project"}, "values": {"band_gap_eV": 1.98, "mixing_energy_meV_per_atom": 8.4, "interaction_parameter_eV_per_shared_site": 0.134, "formation_energy_eV_per_atom": -2.658, "net_spin_moment_μB_per_atom": 0.25, "mean_sizes_of_spin_moments_in_atomic_spheres_μB": {"V": 0.81}, "density_g_per_cm3": 4.54, "volume_Å3_per_atom": 10.01, "volume_above_vegards_law_percent": 0.0, "mean_lengths_of_the_given_structures_bonds_Å": {"V–O": 1.94, "Ti–O": 1.96}}, "ground_state": {"method": "r²SCAN+U", "program": "dft", "energy_above_hull_meV_per_atom": 12}, "notes_on_the_results": {"notes": ["The cell didn't keep the structure that is given, since the atoms of one kind of site moved 0.11 Å together, so its values are those of a distorted form.", "By a learned potential, TiO2 would distort in this structure and gain 1 meV per atom. Its energy and volume leave that out, while the alloy's cell was free to distort, so the mixing energy may be too low, and the departure from Vegard's law may be the distortion's.", "Among measured and predicted phases the hull is of VO2 (Pbca) and TiO2 (I4_1/amd), and lies 4 meV per atom below the end members in this structure, from which the mixing energy is taken.", "The cell's spins were started in the ferromagnetic order that was found for VO2, with its ions' orbitals filled as in the end members. No other start was tried, so a lower state may exist, and a real alloy's spins may be disordered. The mixing energy is taken from each end member's own lowest state, which for TiO2 has no moments.", "A U can give moments to a compound with one d electron that really has none, as it does the metal SrVO₃, and VO₂, whose ions really pair. An end member here has similarly small moments, so the alloy's values may share that doubt.", "The structure is the supercell's average, in VO2's symmetry, and the atoms lie up to 0.13 Å from its sites. A learned potential took the relaxation's first steps, and DFT finished it.", "Another structure of this formula, one from the Materials Project in space group Cm, lies 9 meV per atom above the crystal."]}, "run_times": {"this_property": ["r²SCAN+U single point, 29 runs: from 2 s (6 atoms, 300 k-points, light settings) to 67 s (24 atoms, 100 k-points, spin-polarised, light settings) on 4 vCPUs, summing to 11 min.", "r²SCAN+U single point, 8 runs (spin-polarised): from 7 s (24 atoms, 80 k-points, light settings) to 5.4 min (48 atoms, 84 k-points) on 16 vCPUs (AMD EPYC), summing to 7.3 min.", "r²SCAN+U search for the lowest filling of the orbitals, 2 runs (spin-polarised, light settings): 24 s (24 atoms, 18 k-points) and 33 s (6 atoms, 54 k-points) on 4 vCPUs (AMD EPYC).", "r²SCAN+U relaxation, 4 runs: from 16 s (6 atoms, 648 k-points, 6 steps) to 89 s (24 atoms, 30 k-points, 6 steps) on 4 vCPUs (AMD EPYC), summing to 2.5 min.", "r²SCAN+U relaxation, 6 runs: from 13 s (24 atoms, 36 k-points, 5 steps) to 13 min (48 atoms, 50 k-points, spin-polarised, 7 steps) on 16 vCPUs (AMD EPYC), summing to 19 min.", "r²SCAN+U single point with band energies, 5 runs (spin-polarised): from 15 s (12 atoms, 330 k-points, bands at 197 k-points) to 13 min (48 atoms, 84 k-points, bands at 97 k-points) on 16 vCPUs (AMD EPYC), summing to 33 min.", "r²SCAN+U single point with band energies, 3 runs: from 6 s (6 atoms, 576 k-points, bands at 13 k-points) to 56 s (12 atoms, 330 k-points, bands at 7 k-points, spin-polarised) on 4 vCPUs (AMD EPYC), summing to 71 s.", "The learned potential PET-MAD, first guess at the structure, which DFT may not use (24 atoms): 10 s on 4 vCPUs (Intel Xeon).", "The learned potential PET-OMat, relaxations of the shaken end members, with the choice of their supercell (48 atoms): 24 s on 4 vCPUs (Intel Xeon).", "icet and the learned potential PET-OMat, search for a special quasirandom structure, and its relaxation to start DFT from (48 atoms): 20 s on 4 vCPUs (Intel Xeon).", "r²SCAN+U relaxation, unconverged (48 atoms, 50 k-points, spin-polarised, 6 steps): 26 min on 16 vCPUs (Intel Xeon).", "HSE06 single point with band energies (48 atoms, 16 k-points, bands at 5 k-points, spin-polarised): 28 min on 32 vCPUs (AMD EPYC).", "Together these used 39 vCPU-hours.", "Its runs, timed or not, include those on its pure end members."]}}